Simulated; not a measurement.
{"step": "N–H → bare N + H on a nearby anion", "site": "a dangling bond on N, backed by two Al and one Ga", "place": "0.8 Å into the Al₀.₂₅Ga₀.₇₅N from interface 2, the N face, (000-1), of Al₀.₂₅Ga₀.₇₅N under SiO₂", "stack": "SiO₂ on the polar faces of Al₀.₂₅Ga₀.₇₅N", "series": ["the step X–H → bare X + H on a nearby anion (X is the site's own atom), at the dangling bonds in a stack of SiO₂ on the polar faces of Al₀.₂₅Ga₀.₇₅N"], "model": "The clean cell has 266 atoms and is 11.5 × 11.5 Å in the plane. It repeats 12 Å of Al₀.₂₅Ga₀.₇₅N and 13 Å of amorphous SiO₂, with no vacuum. In the plane the Al₀.₂₅Ga₀.₇₅N has r²SCAN's lattice constant of GaN (a = 3.184 Å). About a quarter of each plane's cations are Al, at random, but its band edges are an ordered alloy's. The film is one small, fully bonded network of about 2.3 g/cm³, which stands in for the glass. Interface 1 has nine Ga–O and three Al–O bonds to the film. Interface 2 has seven N–Si and four N–Ga bonds to the film, with four Ga atoms in the film beside it. Both faces' bonding was chosen by counting electrons, to fill every bond and to offset the crystal's polarisation. The cell has one threefold Al atom and three threefold O atoms. The cell began with the bonds of a model of SiO₂ on the polar faces of GaN. That is one of 48 networks that were annealed by switching bonds under a model of springs, with six H atoms on chosen sorts of site. The learned potential PET-MAD relaxed the lowest, and r²SCAN chose among eight for a low energy, a clean gap, a small field in the channel and a usual density. The cell was aged until 47 anneals and pushes with PET-MAD proposed nothing that r²SCAN put 0.01 eV lower. r²SCAN then relaxed its atoms and its period. A real interface has many local structures, and this is only one.", "method": "Plane-wave PAW DFT in our DFT code, with waves that fade out about a cutoff of 510 eV and end at 561, the one k-point (¼, ¼, ¼) and 0.01 eV of Gaussian smearing. A model of springs sketched routes for this step, with its possible partners and the sides from which they meet. A learned potential followed those, and proposed 4 routes. The meta-GGA r²SCAN took a single point at each one's top, and relaxed the ends of the lowest 3, with all atoms free in a fixed lattice. It ran a climbing-image nudged elastic band of five inner images on 1 of them. The screened hybrid HSE06 then relaxed that route's ends and band again. The values in the double range-separated hybrid HISS are single points on HSE06's structures. The values in the GGA RPBE are single points on r²SCAN's structures. The periodic images of each stage's fitted dipole are removed by this study's own model of layered dielectrics. Every functional's start, top and end were solved with a search for lower electronic states. This is one step at one site of one model, and another mechanism can be lower. The energies have no vibrations, tunnelling or temperature.", "known_errors": "Against 10 measured activation energies of H₂'s reaction with dangling bonds and of the H's loss, with zero-point terms, HSE06 was 0.35 eV off on average (16% of their size). That missed our marks, but beat predicting no change between like cases. The others' mean misses were: HISS 0.36 eV (17%), r²SCAN 0.39 eV (18%). At the Si and Ge of a channel, its barriers counted from H₂ in the gas were on average 0.33 eV too low (21%), and its energies to free an H atom 0.48 eV too high (18%). Some of the measured barriers count from H₂ dissolved in the oxide, which could move that first error by 0.1 eV (6%) either way. Those are all in Si, SiGe, SiC or SiO₂, and no other material's, passivant's or step's energy was checked. In 162 cases drawn at random, a wider search from another seed found a top over 0.1 eV lower in r²SCAN for 11, by up to 1.05 eV (65% of its barrier). In 124 cases, VASP's r²SCAN barrier on the same structures differed by 0.01 eV on average (0.9%).", "notes": ["In HSE06 and r²SCAN the end lies under 0.03 eV below the top, and so is hardly a minimum.", "In RPBE the top's final energy lies 0.04 eV under an end's, which stands for it."], "conventions": "The reaction energy is the end's less the start's. Each is this route's own local minimum, with the reactants or the products side by side, and their lowest form can lie well under it. Atoms keep their numbers in the clean stack, but for added ones and the site's own H, which follow those, and z runs across the layers. Each near atom is given in one periodic image, so a bond may cross the cell's edge. An IAO charge is an atom's charge in our DFT code's intrinsic atomic orbitals.", "bonds_in_HSE06": {"broken": ["N15–H267"], "formed": ["O166–H267"]}, "barrier_eV": {"HSE06": 1.12, "HISS": 1.26, "r²SCAN": 1.12, "RPBE": 1.03}, "reverse_barrier_eV": {"HSE06": 0.01, "HISS": 0.07, "r²SCAN": 0.01, "RPBE": 0.0}, "reaction_energy_eV": {"HSE06": 1.11, "HISS": 1.19, "r²SCAN": 1.1, "RPBE": 1.03}, "agreement_of_the_functionals": {"spread_of_the_barrier": "0.23 eV, or 21% of HSE06's barrier", "all_give_the_reaction_energy_one_sign": true}, "paths": {"HSE06": {"distance_along_it_angstrom": [0.0, 0.35, 0.72, 1.13, 1.36, 1.66, 1.91], "uncorrected_energy_eV": [0.0, 0.09, 0.61, 1.12, 1.12, 1.11, 1.11], "lengths_angstrom": {"N15–H267": [1.03, 1.04, 1.15, 1.63, 1.85, 2.12, 2.37], "O166–H267": [2.12, 1.88, 1.48, 1.07, 1.02, 0.99, 0.98]}}, "r²SCAN": {"distance_along_it_angstrom": [0.0, 0.25, 0.62, 0.91, 1.22, 1.51, 2.0], "uncorrected_energy_eV": [0.0, 0.04, 0.38, 0.98, 1.12, 1.12, 1.11], "lengths_angstrom": {"N15–H267": [1.03, 1.03, 1.09, 1.35, 1.72, 2.0, 2.47], "O166–H267": [2.13, 1.98, 1.62, 1.28, 1.05, 1.0, 0.98]}}}, "hydrogen's_vibrations_in_r²SCAN": {"moving_atoms_with_all_others_held": ["H267"], "harmonic_modes_per_cm": {"start": [950, 1044, 3242], "top": [857, 1309, 2151], "end": [441, 1078, 3445]}, "note": "The top's unstable mode needs atoms that are held here, so it isn't among these, and the top's zero-point term keeps a mode too many.", "zero_point_energy_to_add_eV": {"barrier": {"H": -0.057, "D": -0.04}, "reverse_barrier": {"H": -0.04, "D": -0.028}, "reaction_energy": {"H": -0.017, "D": -0.012}}}, "rates": {"about": "Estimates as (kT/h) exp(−barrier/kT), with any zero-point term above, and with no entropy or tunnelling. They are for atoms that already lie as at that end, so the supply of a reactant isn't in them. A barrier under 0.15 eV has none, nor has a path with no top between its ends, or an end that is held or that lies over a dip. The isotope ratio is from the harmonic partition functions of the modes above. An error of 0.1 eV is a factor of 18 at 125 °C, and of 6 at 400 °C.", "forward at 125 °C": {"log10_per_second": {"HSE06": -0.5, "HISS": -2.3, "r²SCAN": -0.5, "RPBE": 0.6}, "spread_in_decades": 2.9, "rate_over_that_with_D_for_every_moving_H": 1.6}, "forward at 400 °C": {"log10_per_second": {"HSE06": 5.2, "HISS": 4.1, "r²SCAN": 5.2, "RPBE": 5.9}, "spread_in_decades": 1.8, "rate_over_that_with_D_for_every_moving_H": 1.3}}, "electrons_in_HSE06": {"gap of Al₀.₂₅Ga₀.₇₅N, eV": 3.72, "start": {"iao_charges": {"H267": 0.33, "N15": -0.94, "O166": -0.87}}, "top": {"iao_charges": {"H267": 0.38, "N15": -1.04, "O166": -0.74}, "localised orbitals over the valence edge of Al₀.₂₅Ga₀.₇₅N": [{"eV": -0.07, "spin": "both", "filling": 1.0, "largest_shares": {"N15": 0.27, "H156": 0.07, "N44": 0.06, "H267": 0.04}}]}, "end": {"iao_charges": {"H267": 0.43, "N15": -1.07, "O166": -0.71}, "localised orbitals over the valence edge of Al₀.₂₅Ga₀.₇₅N": [{"eV": 0.46, "spin": "both", "filling": 1.0, "largest_shares": {"N15": 0.59}}]}}, "ends_in_HSE06": {"start": [{"atom": "H267", "bonds_angstrom": {"N15": 1.025}}, {"atom": "N15", "bonds_angstrom": {"H267": 1.025, "Al22": 1.896, "Al30": 1.904, "Ga29": 1.947}, "bond_angles_degrees": [101.9, 104.6, 106.0, 112.0, 115.1, 115.3]}, {"atom": "O166", "bonds_angstrom": {"Si208": 1.596, "Ga165": 1.803}, "bond_angles_degrees": [121.2]}], "end": [{"atom": "H267", "bonds_angstrom": {"O166": 0.977}}, {"atom": "N15", "bonds_angstrom": {"Al30": 1.81, "Al22": 1.82, "Ga29": 1.869}, "bond_angles_degrees": [113.5, 114.8, 116.8]}, {"atom": "O166", "bonds_angstrom": {"H267": 0.977, "Si208": 1.696, "Ga165": 1.913}, "bond_angles_degrees": [111.8, 113.9, 119.5]}]}, "near_atoms_in_HSE06_angstrom": {"start": {"H267": [0.49, -0.6, 0.43], "O166": [-0.74, 0.71, -0.69], "N15": [0.55, -0.7, 1.45], "Si208": [-2.22, 0.21, -0.31], "Al30": [-0.72, 0.59, 2.04], "Ga165": [-0.24, 2.42, -0.44], "O216": [2.42, 0.22, -0.65], "O255": [-2.35, -1.31, -0.75], "N9": [-0.28, 2.34, 1.54], "N14": [-2.42, 0.06, 1.46], "Al22": [2.32, -0.2, 1.89], "Ga29": [0.09, -2.55, 1.84], "O167": [1.5, 2.7, -0.81], "O164": [1.96, -2.33, -1.07], "O240": [-1.04, -0.93, -3.01], "Si179": [3.1, -1.26, -0.77], "O159": [-3.32, 1.27, -0.74], "N6": [3.57, -1.42, 1.05], "O168": [-1.31, 3.75, -0.94], "N45": [-0.76, 0.54, 3.91], "N37": [2.37, -0.28, 3.8], "Ga60": [0.57, -0.76, 4.46], "N44": [0.06, -2.54, 3.81]}, "top, those over 0.1 Å from the start": {"H267": [0.0, 0.0, 0.0], "O166": [-0.64, 0.6, -0.61], "Ga29": [0.1, -2.46, 1.78], "O159": [-3.21, 1.25, -0.79]}, "end, those over 0.1 Å from the start": {"H267": [-0.02, 0.1, -0.67], "O166": [-0.75, 0.73, -0.81], "Ga165": [-0.22, 2.52, -0.4], "O255": [-2.25, -1.33, -0.77]}}, "run_times": ["r²SCAN relaxation in our DFT code (266 atoms): 43 s on 16 vCPUs (AMD EPYC).", "r²SCAN single point with a search for lower states in our DFT code, 4 runs (266 atoms): 146 to 549 s each on 16 vCPUs (AMD EPYC, Intel Xeon).", "sketches of the reaction's routes from a model of springs: 5 s on 2 vCPUs (AMD EPYC).", "searches for saddles and their ends with a learned potential, and not DFT (266 atoms): 18 s on one shared H100.", "r²SCAN single point in our DFT code, 4 runs (266 atoms): 46 to 89 s each on 16 vCPUs (AMD EPYC, Intel Xeon).", "r²SCAN relaxation of a reaction's end in our DFT code, 6 runs (266 atoms): 82 to 237 s each on 16 vCPUs (AMD EPYC, Intel Xeon).", "r²SCAN elastic band in our DFT code (266 atoms): 1,244 s on 16 vCPUs (Intel Xeon).", "HSE06 relaxation in our DFT code (266 atoms): 25 s on one H100.", "HSE06 single point with a search for lower states in our DFT code (266 atoms): 35 s on one H200.", "HSE06 relaxation of a reaction's end in our DFT code, 2 runs (266 atoms): 239 to 729 s each on 16 vCPUs (Intel Xeon).", "HSE06 elastic band in our DFT code (266 atoms): 4,507 s on 32 vCPUs (Intel Xeon).", "HSE06 single point with a search for lower states in our DFT code, 3 runs (266 atoms): 683 to 1,910 s each on 32 vCPUs (AMD EPYC, Intel Xeon).", "HISS single point with a search for lower states in our DFT code, 3 runs (266 atoms): 789 to 1,362 s each on 32 vCPUs (AMD EPYC, Intel Xeon).", "HISS single point with a search for lower states in our DFT code (266 atoms): 73 s on one H100.", "RPBE single point with a search for lower states in our DFT code, 4 runs (266 atoms): 142 to 435 s each on 16 vCPUs (AMD EPYC, Intel Xeon).", "r²SCAN displacements of hydrogen in our DFT code, 3 runs (266 atoms): 162 to 384 s each on 16 vCPUs (AMD EPYC, Intel Xeon, Intel Xeon 6975P-C)."]}